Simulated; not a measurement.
{"formula": "RbAgInF6", "space_group": "C2", "property": "band gap", "method": {"name": "HSE06, without phonons or spin–orbit coupling", "program": "dft", "known_error": "We have no test on such magnets, and in our tests on 44 magnetic insulators of 3d metals HSE06 missed the measured gap by 0.7 eV on average."}, "notes": ["The least direct gap is taken within one spin.", "HSE06 with spin–orbit coupling isn't set up here for magnets.", "Spin–orbit coupling, which is left out, may change this gap.", "Coordinates of k are in the reciprocal axes of the conventional cell.", "The remaining notes are on the crystal's structure and ground state.", "r²SCAN can choose the wrong magnetic order, or give one to a crystal that really has none."], "caution": "The crystal's structure or ground state is in some doubt; see the notes after the results.", "structure": {"cell": {"a": 5.975, "b": 9.748, "c": 5.936, "beta": 92.03}, "sites": [["Rb", "2a", 0, 0, 0], ["Ag", "2b", 0, 0.6747, 0.5], ["In", "2b", 0, 0.336, 0.5], ["F", "4c", 0.1312, 0.5054, 0.6857], ["F", "4c", 0.1574, 0.2049, 0.7199], ["F", "4c", 0.1967, 0.8259, 0.6751]], "relaxed_in": "r²SCAN", "starting_structure": "a calculated one from the Alexandria database"}, "values": {"band_gap_eV": 2.88, "gap_type": "indirect", "valence_top_at": "zone-boundary point k = (0, 0, 0.5)", "conduction_bottom_at": "zone-boundary point k = (0, 1, 0.5)", "least_direct_gap_eV": 2.91, "least_direct_gap_at": "zone-boundary point k = (0, 1, 0.5)", "band_gap_with_spin_orbit_eV": null, "sizes_of_the_largest_moments_within_atomic_spheres_μB": {"Ag": 0.64}}, "ground_state": {"method": "r²SCAN", "program": "dft", "energy_above_hull_meV_per_atom": 61, "band_gap_eV": 1.06, "magnetic_order": "ferromagnetic", "kind_of_order_is_decided_in_this_method": false}, "notes_on_the_results": {"notes": ["Both edges belong to the minority spin.", "The remaining notes are on the crystal's structure and ground state.", "The magnetic order is undecided, since the lowest states are too close to rank with confidence."]}, "run_times": {"this_property": ["HSE06 single point with band energies (9 atoms, 45 k-points, bands at 5 k-points, spin-polarised): 37 s on 16 vCPUs (Intel Xeon)."]}}